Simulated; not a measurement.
{"formula": "Rb2NpI4Br2", "space_group": "C2/m", "property": "magnetic ground state among collinear orders", "method": {"name": "r²SCAN+rVV10", "program": "dft", "known_error": "On compounds of Ce, Yb and the actinides in our tests, it told rightly whether a magnet has a net moment or is an antiferromagnet in 29 of 41, and gave moments to 30 of 43 that have no magnetic order."}, "notes": ["The moments are spins alone, and a site's is that within a sphere whose radius is about 0.4 of its atom's shortest bond.", "A partly filled 5f shell has several states in r²SCAN, and a calculation can end in one that is up to 0.1 eV per atom above the lowest, with another gap and another ranking of the magnetic orders.", "The moments on neptunium are the spins alone, without the orbital moment, which opposes the spin and is usually as large or larger. The real moments on neptunium, and their order, may be quite different, or they may vanish.", "r²SCAN puts the filled 5f levels of neptunium too high and the empty ones too low, so the real gap may be much wider than r²SCAN's, as it was by 1.5 to 2 eV in our tests of three dioxides.", "The ground state leaves out spin–orbit coupling, which may narrow its gap."], "caution": "Some of these results are doubtful; see the notes after them.", "values": {"magnetic_order": "ferromagnetic", "kind_of_order_is_decided_in_this_method": false, "net_moment_μB_per_formula_unit": 3.0, "magnetisation_T": 0.095, "site_moments_μB": {"Np": 3.01, "I": -0.04, "Br": -0.03}, "list_of_orders": [{"order": "spins opposed in all of the Np–Np pairs at 7.91 Å and all at 7.96 Å", "energy_meV_per_magnetic_atom": -95}, {"order": "spins opposed in half of the Np–Np pairs at 7.91 Å and half at 7.96 Å", "energy_meV_per_magnetic_atom": -1.0}, {"order": "spins opposed in none of the Np–Np pairs at 7.91 Å and all at 7.96 Å", "energy_meV_per_magnetic_atom": -0.6}, {"order": "spins opposed in all of the Np–Np pairs at 7.91 Å and none at 7.96 Å", "energy_meV_per_magnetic_atom": -0.4}, {"order": "parallel spins", "energy_meV_per_magnetic_atom": 0}]}, "structure": {"cell": {"a": 13.612, "b": 8.252, "c": 8.401, "beta": 128.62}, "sites": [["Rb", "4i", 0.2485, 0, 0.7753], ["Np", "2a", 0, 0, 0], ["I", "8j", 0.0364, 0.2544, 0.2872], ["Br", "4i", 0.2523, 0, 0.1917]], "relaxed_in": "r²SCAN+rVV10", "starting_structure": "a calculated one from the Alexandria database"}, "ground_state": {"method": "r²SCAN+rVV10", "program": "dft", "energy_above_hull_meV_per_atom": 4}, "notes_on_the_results": {"notes": ["By their coarse meshes of k-points, the list's energies can be several meV off.", "The magnetic order is undecided, since the states that were compared may fill their orbitals differently. The values are for the one that ends lowest.", "This is the lowest state found from five collinear starts. The list's distances and energies, per Np, are from rougher runs with fewer k-points, on the structure relaxed from parallel spins. With the two compared states relaxed and with the full k-points, the best other state lies 162 meV per Np higher.", "The rougher runs and the final ones disagree by far more than their k-points explain, so they probably reached different fillings of the orbitals. So the differences from parallel spins in the list aren't couplings of the spins, and the order is in doubt.", "Its bands and formation energy have no values with spin–orbit coupling, since the further runs for that didn't find the crystal's gap again, even without the coupling.", "The sizes of their spin moments in μB with the coupling, and in brackets without it, are: Np 2.86 (3.00), net 2.89 (3.00) per formula unit."]}}